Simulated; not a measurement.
{"formula": "Ag3NbBr2Cl6", "space_group": "C2/m", "property": "relaxed structure and formation energy", "method": {"name": "r²SCAN+rVV10", "program": "dft"}, "notes": ["A learned potential took the relaxation's first steps, and DFT finished it. No distortion of lower symmetry was looked for, except any that an order of spins or orbitals brings, so the crystal may be unstable against one.", "The hull is built from a list of measured and predicted phases of these elements, in the same method. Most of those were relaxed by a learned potential and then loosely by DFT, which in a few left the potential's cell as it was.", "In our tests the cohesive energies of 22 transition metals missed by 0.4 eV per atom on average, and a compound carries its elements' errors in proportion.", "A label such as Ag1 counts that element's sites, in the structure's order.", "Our list of phases has no other structure of this formula, so none was compared.", "r²SCAN+rVV10 puts Cu's and Ag's filled d levels too high, so such a compound's gap is typically 1 to 2 eV too narrow, and can close."], "values": {"formation_energy_eV_per_atom": -1.017, "energy_above_hull_meV_per_atom": 30, "cohesive_energy_eV_per_atom": 3.28, "band_gap_eV": 0.95, "gap_is_direct": true, "least_direct_gap_eV": 0.95, "density_g_per_cm3": 4.35, "volume_Å3_per_atom": 25.12, "magnetic_order": "none", "dimensions_of_bonding": 3, "is_polar": false, "nearest_neighbours_Å": {"Nb–Cl": 2.36, "Ag–Br": 2.6, "Ag–Cl": 2.77}, "neighbours": {"Ag1": "4 Cl at 2.77 Å and 2 Br at 2.78 Å [AgCl₄Br₂ octahedron, angles 81 to 99°]", "Ag2": "2 Br at 2.60 Å (180° apart) and 4 Cl (2 at 2.87 and 2 at 2.93 Å) [AgBr₂Cl₄ octahedron, uneven bonds, angles 70 to 110°]", "Nb": "6 Cl (2 at 2.36 and 4 at 2.38 Å) [NbCl₆ octahedron]", "Br": "3 Ag (2 at 2.60 and 1 at 2.78 Å)", "Cl1": "1 Nb at 2.36 Å and 2 Ag at 2.87 Å", "Cl2": "1 Nb at 2.38 Å and 2 Ag at 2.77 and 2.93 Å"}, "shortest_distances_of_other_pairs_Å": {"Ag–Ag": 3.65}, "lowest_mixture_of_other_formulas": [{"formula": "NbCl5", "space_group": "C2/m", "share_of_atoms": 0.5, "formation_energy_eV_per_atom": -1.579, "structure_is_from": "the Materials Project"}, {"formula": "AgBr", "space_group": "Fm-3m", "share_of_atoms": 0.333, "formation_energy_eV_per_atom": -0.436, "structure_is_from": "the Materials Project"}, {"formula": "AgCl", "space_group": "Fm-3m", "share_of_atoms": 0.167, "formation_energy_eV_per_atom": -0.673, "structure_is_from": "the Materials Project"}], "energy_above_that_mixture_meV_per_atom": 30}, "structure": {"cell": {"a": 14.436, "b": 7.297, "c": 5.741, "beta": 94.52}, "sites": [["Ag", "2a", 0, 0, 0], ["Ag", "4f", 0.25, 0.25, 0.5], ["Nb", "2d", 0, 0.5, 0.5], ["Br", "4i", 0.1797, 0, 0.2152], ["Cl", "4i", 0.3759, 0, 0.7452], ["Cl", "8j", 0.0771, 0.2679, 0.7329]], "relaxed_in": "r²SCAN+rVV10", "before_relaxation": {"source": "a calculated one from the Alexandria database", "space_group": "C2/m", "cell": {"a": 14.771, "b": 7.784, "c": 6.226, "beta": 103.39}, "sites": [["Ag", "2a", 0, 0, 0], ["Ag", "4f", 0.25, 0.25, 0.5], ["Nb", "2d", 0, 0.5, 0.5], ["Br", "4i", 0.1707, 0, 0.2395], ["Cl", "4i", 0.3865, 0, 0.7208], ["Cl", "8j", 0.086, 0.2817, 0.7297]]}}, "notes_on_the_results": {"notes": ["Through its 2 Br and 4 Cl, Ag1 shares corners with 8 Ag (Ag–Br/Cl–Ag 126 to 128°) and 4 Nb. Through its 2 Br and 4 Cl, Ag2 shares edges with 2 Ag and 2 Nb, and corners with 4 Ag (Ag–Br/Cl–Ag 126 to 128°). Through its 6 Cl, Nb shares edges with 4 Ag, and corners with 4 Ag.", "The formation energy is relative to fcc Ag, bcc Nb, solid Br₂ and Cl₂ molecules.", "No lower state came from starting with parallel or opposed spins.", "The band gap is direct, at the zone-boundary point k = (1, 0, −0.5). The valence bands are as high at the zone-boundary point k = (0.5, 0.5, 0), to within 0.01 eV. Here k is in the reciprocal axes of the conventional cell."], "on_the_method": {"known_error": "On compounds with a large volume per atom in our tests, it missed measured formation enthalpies by 0.06 eV per atom and volumes by 1.7% on average. Its competing phases and elements may have used any of our builds. Put on one zero, their energies agreed within 0.13 meV per atom in nine of ten, but about one magnetic run in fifty ended in another state."}}, "run_times": {"relaxation_and_ground_state": ["The learned potential PET-MAD, first guess at the structure, which DFT may not use (12 atoms): 14 s on 4 vCPUs (Intel Xeon).", "r²SCAN+rVV10 single point, 2 runs (12 atoms): 13 s (48 k-points, light settings) and 20 s (30 k-points, spin-polarised) on 4 vCPUs (Intel Xeon).", "r²SCAN+rVV10 single point, 3 runs (12 atoms): from 8 s (120 k-points) to 14 s (48 k-points, spin-polarised, light settings) on 16 vCPUs (Intel Xeon), summing to 31 s.", "r²SCAN+rVV10 relaxation, 2 runs (12 atoms): 7 s (60 k-points, 2 steps) and 9 s (30 k-points, 8 steps) on 16 vCPUs (Intel Xeon).", "r²SCAN+rVV10 single point with band energies, 4 runs (12 atoms, 90 k-points): from 10 s (bands at 10 k-points) to 17 s (bands at 113 k-points) on 16 vCPUs (Intel Xeon), summing to 50 s.", "Together these used 29 vCPU-minutes."]}}